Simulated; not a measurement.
{"formula": "Ba2AgWO6", "space_group": "C2/m", "property": "phonon spectrum", "method": {"name": "harmonic phonons by finite displacements in r²SCAN", "program": "Our DFT code for the forces and phonopy 4.13 for the interpolation, with our own scripts for the force constants and sums", "known_error": "In our tests of r²SCAN, 11 of 136 crystals with a measured structure had an imaginary mode, and in 7 crystals whose lowest mode was at 20i to 73i cm⁻¹, VASP's lay within 9 cm⁻¹ of it."}, "notes": ["The force constants are from frozen waves at 6 distinct wavevectors, on a superlattice that is at least 11 Å across.", "The LO–TO splitting is from Born charges and ε∞ found by perturbation theory in our DFT code with PBEsol+U, on the crystal as relaxed in PBEsol+U, with a U of 5 eV on Ag and 6.2 eV on W, so the longitudinal modes and the highest frequency are less sure than the rest.", "The zone's boundary is listed only where a wave doubles the cell.", "The dispersion's lines are in the reciprocal axes of the conventional cell, and run from Γ up to the wave that doubles the primitive cell. A point with * is interpolated, which is least sure for the lowest branches, and can make a real mode imaginary. At ζ = 0 the longitudinal modes have their shift for that direction.", "A negative frequency is an imaginary one.", "Wavevectors q are in the reciprocal axes of the conventional cell.", "The values leave out spin–orbit coupling.", "The remaining notes are on the crystal's structure and ground state.", "r²SCAN can choose the wrong magnetic order, or give one to a crystal that really has none."], "caution": "Some of these results are doubtful; see the notes after them.", "values": {"has_imaginary_modes": true, "most_imaginary_frequency_cm-1": -22, "most_imaginary_at": "q = (1, 0, 0)", "highest_frequency_cm-1": 815, "optical_frequencies_at_gamma_cm-1": [16, 55, 93, 103, 104, 104, 108, 110, 126, 135, 155, 201, 220, 235, 241, 261, 275, 310, 390, 397, 404, 553, 565, 566, 576, 589, 812], "frequencies_at_zone_boundary_cm-1": {"q = (1, 0, 0)": [-22, 59, 71, 78, 82, 93, 94, 102, 108, 113, 123, 133, 173, 183, 210, 236, 249, 249, 290, 298, 378, 388, 390, 424, 554, 560, 564, 600, 683, 802], "q = (0, 0, 1/2)": [46, 54, 60, 73, 80, 82, 96, 109, 113, 123, 135, 149, 161, 183, 185, 185, 231, 252, 270, 290, 379, 383, 384, 431, 492, 531, 603, 608, 608, 813], "q = (1/2, 1/2, 1/2)": [55, 61, 71, 78, 79, 88, 94, 107, 110, 128, 131, 167, 182, 184, 191, 213, 251, 260, 309, 332, 363, 385, 388, 433, 557, 560, 566, 578, 692, 794], "q = (1, 0, 1/2)": [57, 69, 72, 76, 79, 82, 106, 108, 119, 120, 131, 148, 168, 184, 195, 196, 228, 260, 266, 319, 377, 384, 389, 423, 489, 510, 604, 608, 610, 813], "q = (1/2, 1/2, 0)": [57, 68, 72, 78, 79, 92, 109, 112, 125, 126, 143, 146, 151, 182, 192, 215, 224, 250, 263, 311, 371, 381, 397, 418, 495, 515, 604, 606, 612, 812]}, "dispersion_cm-1": {"(ζ, 0, 0)": {"ζ = 0": [0, 0, 0, 16, 55, 93, 103, 104, 108, 110, 117, 135, 155, 168, 201, 220, 235, 241, 268, 275, 374, 390, 397, 404, 553, 566, 575, 589, 672, 812], "ζ = 1/2*": [-17, 42, 49, 64, 83, 92, 98, 99, 106, 109, 116, 142, 158, 172, 207, 227, 243, 248, 275, 284, 380, 385, 397, 413, 554, 563, 568, 595, 678, 807], "ζ = 1": [-22, 59, 71, 78, 82, 93, 94, 102, 108, 113, 123, 133, 173, 183, 210, 236, 249, 249, 290, 298, 378, 388, 390, 424, 554, 560, 564, 600, 683, 802]}, "(0, ζ, 0)": {"ζ = 0": [0, 0, 0, 16, 55, 93, 103, 104, 108, 110, 110, 126, 135, 190, 201, 222, 238, 241, 261, 310, 326, 390, 397, 404, 553, 565, 576, 589, 621, 812], "ζ = 1/2*": [60, 67, 68, 78, 87, 98, 101, 102, 128, 138, 142, 144, 150, 181, 192, 225, 228, 248, 260, 328, 343, 389, 402, 414, 496, 520, 573, 612, 626, 813], "ζ = 1": [-22, 59, 71, 78, 82, 93, 94, 102, 108, 113, 123, 133, 173, 183, 210, 236, 249, 249, 290, 298, 378, 388, 390, 424, 554, 560, 564, 600, 683, 802]}, "(0, 0, ζ)": {"ζ = 0": [0, 0, 0, 16, 55, 93, 103, 104, 107, 108, 113, 126, 135, 155, 212, 220, 235, 248, 275, 283, 344, 390, 397, 404, 553, 566, 571, 589, 623, 812], "ζ = 1/4*": [30, 39, 57, 64, 87, 92, 97, 100, 102, 109, 110, 123, 154, 162, 208, 210, 236, 252, 272, 284, 362, 387, 391, 418, 513, 550, 596, 599, 611, 813], "ζ = 1/2": [46, 54, 60, 73, 80, 82, 96, 109, 113, 123, 135, 149, 161, 183, 185, 185, 231, 252, 270, 290, 379, 383, 384, 431, 492, 531, 603, 608, 608, 813]}}, "density_of_states": {"bin_width_cm-1": 50, "percent_of_modes": [2, 21, 17, 10, 8, 6, 4, 7, 5, 0, 5, 6, 3, 2, 0, 0, 3], "percent_imaginary": "<0.1"}, "mean_frequency_cm-1": null, "zero_point_energy_meV_per_atom": null, "vibrational_entropy_J_per_K_mol_atoms": null, "isochoric_heat_capacity_J_per_K_mol_atoms": null}, "structure": {"cell": {"a": 10.542, "b": 5.727, "c": 5.769, "beta": 122.89}, "sites": [["Ag", "2a", 0, 0, 0], ["Ba", "4i", 0.2498, 0, 0.7443], ["W", "2d", 0, 0.5, 0.5], ["O", "4i", 0.2865, 0, 0.2437], ["O", "8j", 0.0236, 0.263, 0.2894]], "relaxed_in": "r²SCAN", "starting_structure": "a calculated one from the Alexandria database"}, "ground_state": {"method": "r²SCAN", "program": "our DFT code", "energy_above_hull_meV_per_atom": 42, "magnetic_order": "antiferromagnetic"}, "notes_on_the_results": {"notes": ["There are imaginary modes at 1 of the 6 wavevectors that were calculated. The lowest calculated mode is 22i cm⁻¹ at the zone-boundary point q = (1, 0, 0). It has 72% of its kinetic energy on O and 28% on Ba. O moves furthest. So the crystal would probably distort at 0 K, unless zero-point motion prevents it. Heat can make such a structure stable, which harmonic phonons can't show.", "The optical frequencies at Γ are without the shift of the longitudinal modes, which takes none above the highest.", "The sums over the modes don't count as values, since they need every mode to be real. With every imaginary mode taken as a real one of the same size, the sums over the zone give a mean frequency of 274 cm⁻¹, a zero-point energy of 51.0 meV per atom, and at 298 K an entropy of 27.7 and a heat capacity of 20.8 J/(K·mol of atoms). The lowest gap in the spectrum runs from 433 to 489 cm⁻¹.", "The forces are those of its calculated antiferromagnetic order at 0 K.", "The remaining notes are on the crystal's structure and ground state.", "Without a U, the gap in r²SCAN of a compound with moments on an open d shell can be several times too narrow."]}, "run_times": {"this_property": ["Our DFT code, r²SCAN single point, 86 runs (spin-polarised): from 30 s (20 atoms, 192 k-points) to 3.4 min (40 atoms, 96 k-points) on 16 vCPUs (AMD EPYC), summing to 2.6 h.", "Our DFT code, PBEsol+U single point, 4 runs (20 atoms, spin-polarised): from 10 s (24 k-points, light settings) to 20 s (32 k-points) on 4 vCPUs (AMD EPYC), summing to 57 s.", "Our DFT code, PBEsol+U single point, 2 runs (20 atoms, spin-polarised): 18 s (147 k-points) and 20 s (192 k-points) on 16 vCPUs (AMD EPYC).", "Our DFT code, PBEsol+U search for the lowest filling of the orbitals, 2 runs (20 atoms, 15 k-points, spin-polarised, light settings): 8 to 19 s each on 4 vCPUs (AMD EPYC).", "Our DFT code, PBEsol+U relaxation (20 atoms, 64 k-points, spin-polarised, 6 steps): 21 s on 16 vCPUs (AMD EPYC).", "Our DFT code, PBEsol+U single point with band energies, 3 runs (20 atoms, 147 k-points, spin-polarised): from 17 s (bands at 15 k-points) to 34 s (bands at 133 k-points) on 16 vCPUs (AMD EPYC), summing to 74 s.", "Our DFT code, PBEsol+U DFPT permittivity and Born charges with their ground state (20 atoms, 147 k-points, further k-points of its own for the field's response, spin-polarised): 7.2 min on 16 vCPUs (AMD EPYC).", "phonopy, phonon spectrum and thermal properties from given force constants (10 atoms): 7 s on 4 vCPUs (AMD EPYC).", "phonopy, phonon density of states from given force constants (10 atoms): 4 s on 4 vCPUs (AMD EPYC).", "phonopy, phonon dispersion from given force constants (10 atoms): 2 s on 4 vCPUs (AMD EPYC).", "Together these used 44 vCPU-hours."]}}